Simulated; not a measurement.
{"material": "amorphous SiO₂/largely crystalline HfO₂ with an oxide layer of 50% Ba and 50% Nd", "family": "dipole layers between amorphous silica and largely crystalline hafnia", "design": {"dopant": "Ba", "codopant": "Nd", "share": 50}, "added_cations_1e14_per_cm2": {"Ba": 3.63, "Nd": 3.63}, "method": "Learned potentials made this structure. NEP89 quenched the two films, and PET-MAD relaxed them, and then, with every mass set to 25 u, melted the middle of the stack at 5000 K, held it at 3200 K for 4.5 ps, cooled it to 1400 K in 9 ps and then to 100 K, and relaxed it. r²SCAN in our DFT code at 500 eV (PAW, Γ point, dipole correction) then relaxed it for up to 12 steps, towards 0.12 eV/Å. Atoms tagged 0 stayed where the potentials put them, and those tagged 2 moved as one body. The undoped stacks' and crystalline oxides' values were calculated beforehand in our DFT code, with the same PAW files. A threshold shift is the vacuum step of a blank, which is the same stack with a layer of HfO₂, less this stack's. The learned potential is poor for open 4f shells, so it melted La in place of Nd, and only the DFT relaxation tells the two apart. There Nd is trivalent, with its 4f electrons held in the core, so their levels are left out of the gap.", "check_against_measurements": "This method missed its check: for six elements, differences between mean shifts were 0.32 V off, where 0.25 was allowed and predicting no change gives 0.44. That supports a large change's direction, and not its size. The other quantities are unchecked. No measured shift was compared for Ba. No measured shift was compared for Nd.", "limits": "There is no silicon channel, gate metal or fixed charge, and the layer was put at the interface by hand. The potentials have no explicit long-range electrostatics. PET-MAD's energies favour large dipoles more than r²SCAN's do, so it probably exaggerates differences between layers. The slab's free faces can set its gap. The melt's height is fixed by an assumed volume for each oxide, which the added thickness mostly repeats.", "note": "This is one small glass. Its step scatters from glass to glass by 0.6 to 1.2 V, depending on the layer, so only the mean of many is a prediction. A state's shares are as our DFT code divides it among the atoms, and another division would give other shares.", "caution": "Some of these results are doubtful; see the notes after them.", "zero_of_the_shifts": "The blank only adds HfO₂ to HfO₂, which should shift nothing, yet its vacuum step lies 0.26 ± 0.05 V from that of the stack with no layer, for an unknown cause. So the zero of these shifts is unsure by about that much, and those from the blank were mostly more negative than the measured ones.", "threshold_shift_of_all_cells_V": {"mean": -1.04, "standard_error": 0.076, "cells": 128, "mean_from_the_stack_with_no_layer": -0.775}, "r2SCAN": {"vacuum_step_hafnia_less_silica_eV": -0.675, "slab_gap_eV": 4.242, "highest_filled_state_shares": {"Si": 0.0, "O": 0.96, "Hf": 0.04, "Ba": 0.0, "Nd": 0.0}, "lowest_empty_state_shares": {"Si": 0.08, "O": 0.64, "Hf": 0.05, "Ba": 0.08, "Nd": 0.16}, "threshold_shift_V": -0.743, "largest_force_left_eV_per_angstrom": 0.094, "dopants": {"Ba": {"effective_coordination_number": 6.1, "oxygen_bond_angstrom": 2.738, "share_of_its_oxygens_on_Si": 0.55, "share_of_its_oxygens_on_Hf": 0.55}, "Nd": {"effective_coordination_number": 5.19, "oxygen_bond_angstrom": 2.334, "share_of_its_oxygens_on_Si": 0.47, "share_of_its_oxygens_on_Hf": 0.58}}, "Si_O_Si_bridges": 43, "oxygens_on_one_Si": 11, "O_O_bonds": 0}, "structure_from_the_learned_potentials": {"cell_angstrom": [10.5, 10.5, 29.0], "elements": "Si O O Si Si Si Si O O Si Si O Si O O O O O O Si O O Si O O O O Si O Si O Si O O O O O O Si O O O Si O Si O Si Si O Si O Si Si O O Si O O O O O O O Si O Si O O O O O O O O O Hf Hf Hf O O O Hf O Hf O Hf O Hf Hf Hf O O O Hf O O Hf Hf O O Hf Hf O O O Hf O O Hf O O Hf O O O O O Hf Hf O O Hf O O Hf O O Hf Hf O O O O O O O O O O O Hf O O O O Ba Nd Nd O O O O O O O Ba O Nd O Nd Ba Ba", "tags": "000110000011010101110110011001011111011101001111100011011110010010101010121212222212222122112112112121211122111211212122112212222111211211211122111111111111111111", "positions_angstrom": [[0.76, 0.581, 5.708], [4.452, 4.374, 7.874], [8.65, 3.185, 6.597], [7.674, 4.638, 11.868], [10.251, 4.956, 10.224], [4.683, 7.5, 6.407], [5.706, 1.906, 5.8], [0.191, 9.733, 6.415], [2.17, 0.05, 5.056], [8.631, 1.666, 6.008], [6.247, 6.926, 10.277], [4.631, 6.935, 10.131], [9.533, 9.768, 7.557], [2.317, 4.29, 13.225], [4.379, 6.017, 5.795], [0.882, 3.974, 10.905], [1.183, 1.844, 6.633], [1.47, 0.517, 10.477], [7.553, 4.651, 13.491], [7.882, 1.548, 11.738], [5.341, 3.475, 5.536], [5.415, 10.016, 9.245], [7.653, 5.884, 14.633], [3.704, 10.429, 7.31], [3.813, 7.754, 7.763], [4.05, 10.444, 11.361], [0.296, 6.5, 10.197], [9.352, 4.511, 7.201], [2.787, 3.875, 5.897], [3.492, 6.804, 16.958], [4.206, 8.718, 5.417], [2.318, 3.748, 11.714], [10.098, 10.015, 9.032], [7.518, 5.122, 16.053], [2.35, 1.44, 19.956], [5.8, 9.555, 12.594], [7.197, 1.58, 5.258], [6.648, 8.426, 10.719], [3.2, 4.378, 8.962], [6.562, 5.734, 11.355], [8.646, 0.603, 7.25], [3.448, 4.202, 10.565], [1.56, 3.396, 6.845], [2.054, 3.38, 8.39], [3.318, 7.227, 9.196], [5.233, 9.921, 15.164], [1.061, 7.638, 11.105], [2.997, 1.009, 10.706], [2.314, 8.117, 10.119], [7.62, 7.162, 7.556], [9.89, 1.242, 5.015], [4.726, 0.668, 8.341], [5.732, 9.89, 10.915], [2.815, 2.156, 11.861], [8.622, 8.436, 7.553], [10.479, 10.406, 10.53], [7.117, 6.601, 8.976], [3.762, 1.53, 9.369], [9.115, 6.584, 14.395], [9.582, 4.357, 8.797], [0.354, 4.46, 6.566], [0.043, 8.962, 11.32], [4.675, 0.869, 5.081], [4.265, 4.461, 6.25], [9.346, 0.86, 11.276], [3.661, 10.243, 5.685], [2.551, 5.857, 8.85], [8.454, 5.859, 6.972], [1.526, 7.226, 12.581], [5.608, 1.663, 7.418], [7.588, 3.107, 11.323], [6.298, 7.531, 6.669], [10.036, 3.251, 18.377], [6.506, 1.497, 23.983], [7.637, 5.134, 19.627], [5.068, 1.496, 22.457], [6.118, 1.467, 18.762], [10.323, 4.992, 22.453], [6.18, 10.245, 22.17], [8.95, 4.99, 23.921], [3.654, 6.752, 21.978], [10.318, 1.496, 22.454], [2.14, 10.215, 17.929], [5.065, 8.497, 22.463], [3.652, 10.249, 21.975], [7.653, 10.244, 23.555], [8.912, 3.236, 21.97], [3.593, 6.782, 19.909], [7.656, 6.744, 23.555], [7.656, 3.241, 23.553], [2.299, 8.474, 19.907], [3.602, 5.49, 16.038], [3.694, 8.501, 23.935], [0.783, 4.939, 18.509], [7.533, 0.207, 18.07], [8.906, 6.746, 21.97], [3.541, 10.172, 19.799], [8.654, 10.241, 19.735], [1.254, 8.496, 23.982], [10.088, 4.914, 20.328], [2.403, 6.746, 23.56], [8.645, 3.257, 19.845], [6.189, 3.244, 22.162], [10.164, 10.223, 18.237], [3.482, 8.127, 16.067], [3.441, 3.286, 19.827], [0.939, 3.244, 22.162], [6.511, 4.992, 23.983], [0.862, 1.556, 18.591], [7.519, 1.488, 20.25], [4.754, 3.035, 18.311], [2.405, 3.244, 23.556], [10.059, 1.468, 20.224], [2.294, 5.069, 19.923], [0.932, 6.746, 22.169], [7.722, 8.365, 19.385], [0.93, 10.247, 22.169], [0.797, 8.437, 18.56], [2.401, 10.247, 23.559], [8.946, 8.496, 23.925], [9.1, 5.142, 11.355], [3.598, 10.305, 16.266], [3.696, 1.496, 23.931], [3.661, 3.242, 21.974], [8.765, 6.774, 19.93], [6.181, 6.747, 22.172], [1.259, 4.993, 23.982], [10.317, 8.497, 22.455], [5.072, 4.993, 22.458], [2.038, 10.17, 14.973], [0.5, 8.272, 16.501], [10.101, 8.561, 20.302], [8.902, 10.247, 21.968], [10.122, 6.702, 18.452], [7.394, 2.96, 18.136], [6.506, 8.495, 23.985], [4.741, 10.457, 18.109], [4.821, 1.415, 20.355], [1.253, 1.499, 23.984], [9.183, 10.228, 15.112], [0.355, 10.222, 16.015], [2.09, 3.262, 18.184], [3.7, 4.995, 23.927], [8.946, 1.491, 23.928], [7.586, 1.408, 13.314], [8.289, 8.923, 13.139], [0.783, 6.621, 14.896], [2.428, 3.387, 15.669], [6.728, 0.722, 10.952], [4.749, 8.509, 20.365], [0.662, 1.694, 16.487], [4.788, 5.031, 20.27], [6.577, 7.064, 14.444], [2.206, 6.734, 18.003], [4.699, 6.883, 18.079], [8.77, 2.687, 15.922], [3.938, 1.676, 15.534], [5.193, 1.023, 13.575], [0.687, 4.869, 16.37], [6.07, 4.881, 17.936], [4.277, 7.68, 13.507], [6.836, 8.685, 16.855]]}, "structure_after_r2SCAN": {"cell_angstrom": [10.5, 10.5, 29.0], "elements": "Si O O Si Si Si Si O O Si Si O Si O O O O O O Si O O Si O O O O Si O Si O Si O O O O O O Si O O O Si O Si O Si Si O Si O Si Si O O Si O O O O O O O Si O Si O O O O O O O O O Hf Hf Hf O O O Hf O Hf O Hf O Hf Hf Hf O O O Hf O O Hf Hf O O Hf Hf O O O Hf O O Hf O O Hf O O O O O Hf Hf O O Hf O O Hf O O Hf Hf O O O O O O O O O O O Hf O O O O Ba Nd Nd O O O O O O O Ba O Nd O Nd Ba Ba", "tags": "000110000011010101110110011001011111011101001111100011011110010010101010121212222212222122112112112121211122111211212122112212222111211211211122111111111111111111", "positions_angstrom": [[0.76, 0.581, 5.708], [4.452, 4.374, 7.874], [8.65, 3.185, 6.597], [7.656, 4.496, 11.711], [10.237, 4.971, 10.183], [4.683, 7.5, 6.407], [5.706, 1.906, 5.8], [0.191, 9.733, 6.415], [2.17, 0.05, 5.056], [8.631, 1.666, 6.008], [6.277, 6.846, 10.19], [4.648, 6.963, 10.141], [9.533, 9.768, 7.557], [2.254, 4.294, 13.172], [4.379, 6.017, 5.795], [0.878, 4.01, 10.859], [1.183, 1.844, 6.633], [1.583, 0.436, 10.429], [7.496, 4.369, 13.314], [7.998, 1.467, 11.609], [5.341, 3.475, 5.536], [5.418, 9.969, 9.172], [7.71, 5.598, 14.428], [3.704, 10.429, 7.31], [3.813, 7.754, 7.763], [4.191, 10.544, 11.354], [0.234, 6.523, 10.081], [9.352, 4.511, 7.201], [2.787, 3.875, 5.897], [3.755, 6.296, 16.554], [4.206, 8.718, 5.417], [2.296, 3.753, 11.662], [10.154, 9.992, 9.004], [7.637, 4.88, 15.862], [2.607, 0.95, 19.511], [5.824, 9.226, 12.345], [7.197, 1.58, 5.258], [6.832, 8.344, 10.432], [3.206, 4.371, 8.956], [6.54, 5.624, 11.249], [8.646, 0.603, 7.25], [3.462, 4.21, 10.559], [1.56, 3.396, 6.845], [2.054, 3.38, 8.39], [3.337, 7.221, 9.187], [5.574, 9.599, 14.91], [1.066, 7.599, 11.004], [3.064, 1.015, 10.714], [2.318, 8.125, 10.056], [7.62, 7.162, 7.556], [9.89, 1.242, 5.015], [4.726, 0.668, 8.341], [5.861, 9.753, 10.768], [2.755, 2.173, 11.828], [8.622, 8.436, 7.553], [10.58, 10.373, 10.494], [7.053, 6.423, 8.868], [3.804, 1.556, 9.362], [9.177, 6.235, 14.107], [9.582, 4.357, 8.797], [0.354, 4.46, 6.566], [0.103, 8.929, 11.277], [4.675, 0.869, 5.081], [4.265, 4.461, 6.25], [9.495, 0.882, 11.196], [3.661, 10.243, 5.685], [2.566, 5.853, 8.855], [8.454, 5.859, 6.972], [1.557, 7.031, 12.404], [5.608, 1.663, 7.418], [7.649, 2.991, 11.092], [6.298, 7.531, 6.669], [10.3, 2.734, 17.942], [6.771, 0.985, 23.529], [7.91, 4.619, 19.227], [5.333, 0.984, 22.003], [6.401, 0.954, 18.336], [10.588, 4.479, 21.999], [6.445, 9.732, 21.716], [9.216, 4.478, 23.467], [3.919, 6.239, 21.524], [10.583, 0.983, 22.0], [2.401, 9.744, 17.501], [5.331, 7.985, 22.009], [3.917, 9.737, 21.521], [7.918, 9.732, 23.101], [9.178, 2.723, 21.516], [3.81, 6.276, 19.483], [7.921, 6.231, 23.101], [7.922, 2.728, 23.099], [2.548, 7.962, 19.42], [3.868, 4.999, 15.626], [3.96, 7.989, 23.481], [1.016, 4.449, 18.084], [7.781, -0.342, 17.654], [9.171, 6.233, 21.516], [3.787, 9.666, 19.375], [8.931, 9.734, 19.284], [1.519, 7.984, 23.528], [10.355, 4.418, 19.874], [2.668, 6.233, 23.106], [8.908, 2.739, 19.399], [6.454, 2.732, 21.708], [10.428, 9.746, 17.75], [3.871, 7.697, 15.792], [3.701, 2.78, 19.385], [1.205, 2.731, 21.708], [6.777, 4.479, 23.529], [1.129, 1.054, 18.141], [7.787, 0.98, 19.823], [5.003, 2.501, 17.876], [2.67, 2.731, 23.102], [10.328, 0.95, 19.774], [2.543, 4.58, 19.488], [1.198, 6.233, 21.715], [7.971, 7.862, 19.04], [1.196, 9.734, 21.715], [1.04, 7.957, 18.064], [2.666, 9.734, 23.105], [9.212, 7.983, 23.471], [9.075, 5.117, 11.301], [3.874, 9.9, 15.904], [3.961, 0.984, 23.477], [3.926, 2.73, 21.52], [9.035, 6.272, 19.484], [6.446, 6.234, 21.717], [1.525, 4.481, 23.528], [10.582, 7.984, 22.001], [5.337, 4.481, 22.004], [2.428, 9.658, 14.499], [0.757, 7.836, 16.0], [10.379, 8.062, 19.833], [9.168, 9.734, 21.514], [10.371, 6.217, 17.983], [7.66, 2.448, 17.697], [6.772, 7.982, 23.531], [5.002, 9.953, 17.726], [5.085, 0.909, 19.917], [1.519, 0.987, 23.53], [9.631, 10.042, 14.47], [0.704, 9.795, 15.48], [2.351, 2.797, 17.747], [3.965, 4.482, 23.473], [9.211, 0.978, 23.474], [7.688, 1.367, 13.184], [8.326, 8.58, 12.952], [0.841, 6.101, 14.504], [2.629, 3.003, 15.338], [6.899, 0.535, 10.874], [4.998, 7.999, 19.908], [1.006, 1.236, 16.028], [5.044, 4.502, 19.828], [6.655, 6.789, 14.221], [2.426, 6.226, 17.523], [4.939, 6.298, 17.701], [9.085, 2.326, 15.476], [4.118, 1.292, 15.196], [5.424, 0.732, 13.398], [0.824, 4.343, 15.961], [6.297, 4.342, 17.662], [4.304, 7.37, 13.231], [6.8, 8.083, 16.671]]}, "notes_on_the_results": {"known_limit": "Where our DFT code holds a lanthanide's 4f shell in the core, it uses pslibrary's PAW files with an added f projector. That projector was set by agreement with VASP, so a repeat in VASP isn't wholly independent. "}, "run_times": ["melt and quench of 2 cells with the learned potential PET-MAD, 64 runs (162 atoms): 2,136 to 4,537 s each on 4 vCPUs (AMD EPYC, Intel Xeon).", "r²SCAN relaxation in our DFT code, 128 runs (162 atoms): 134 to 1,223 s each on 16 vCPUs (AMD EPYC, Intel Xeon).", "HSE06 single point in our DFT code, 4 runs (162 atoms): 414 to 756 s each on 16 vCPUs (AMD EPYC, Intel Xeon)."]}